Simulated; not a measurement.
{"formula": "Y2Ag2Al", "space_group": "Immm", "property": "magnetic ground state among collinear orders", "method": {"name": "r²SCAN", "program": "dft", "known_error": "On metals with no moment on V to Ni or in an f shell in our tests, it told rightly whether a magnet has a net moment or is an antiferromagnet in 4 of 7, gave moments to 7 of 18 that have no magnetic order, and made weak magnets' moments several times too large. Its competing phases and elements may have used any of our builds. Put on one zero, their energies agreed within 0.13 meV per atom in nine of ten, but about one magnetic run in fifty ended in another state."}, "notes": ["The moments are spins alone, and a site's is that within a sphere whose radius is about 0.4 of its atom's shortest bond.", "The polarisation is averaged over about 0.1 eV."], "caution": "Some of these results are doubtful; see the notes after them.", "structure": {"cell": {"a": 4.421, "b": 5.838, "c": 8.821}, "sites": [["Y", "4i", 0, 0, 0.2994], ["Ag", "4g", 0, 0.2636, 0], ["Al", "2b", 0, 0.5, 0.5]], "relaxed_in": "r²SCAN", "starting_structure": "a calculated one from the Alexandria database"}, "values": {"magnetic_order": "ferromagnetic", "kind_of_order_is_decided_in_this_method": false, "net_moment_μB_per_formula_unit": 0.47, "magnetisation_T": 0.048, "site_moments_μB": {"Y": 0.09}, "spin_polarisation_at_fermi_level_percent": 1, "list_of_orders": [{"order": "parallel spins", "energy_meV_per_magnetic_atom": -6.3}, {"order": "no moments", "energy_meV_per_magnetic_atom": 0}]}, "ground_state": {"method": "r²SCAN", "program": "dft", "energy_above_hull_meV_per_atom": 59}, "notes_on_the_results": {"notes": ["By their coarse meshes of k-points, the list's energies can be several meV off.", "The magnetic order is undecided, since the lowest states are too close to rank with confidence. One of them has no moments, and the values are for another. DFT often gives a metal weak moments that the real one lacks, so this one's may not be real.", "This is the lowest state found from seven collinear starts. The list's distances and energies, per Y, are from rougher runs with fewer k-points, on the structure relaxed from parallel spins. With the full k-points, and relaxed only where that promised a gain, the best other state lies 2.7 meV per Y higher."]}}